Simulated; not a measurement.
{"formula": "Ti3Ir", "space_group": "Immm", "property": "orbital make-up of the electronic states", "method": {"name": "r²SCAN, with Löwdin's projections of the states", "program": "our DFT code", "known_error": "In our tests on 61 crystals, our DFT code and VASP agreed within 0.05 eV on a centre and 1 point on a share nine times in ten, but another choice of orbitals often changes a share by 10 to 60% of itself, and typically moves a centre by 0.1 eV, or by 0.3 for an early metal's d and 0.7 for a metal's p."}, "notes": ["Our DFT code projects the states on free atoms' orbitals, made orthogonal by Löwdin's method, and our own script averages over energy, so counts and shares are approximate.", "A shell's centre is the mean energy of the middle 80% of its filled states, over all its element's atoms, and its marks are the means around their 10% and 90% points. Its count includes its share of the bonds, so a formally empty shell has one too.", "Energies are from the Fermi level, and states are counted down to −12 eV, or −17 for Ti 3d. A shell may have gaps between its marks, so its centre is a mean and needn't be a level. Weight in a distant band can pull a mark far out, and the centre too.", "Densities of states are of both spins, and are converged to about 5%, except beside narrow peaks and in dips. Those at the Fermi level are averaged over about 0.1 eV, so beside a steep edge they take in its tail.", "The rest of the states lies in shells that aren't named, such as most elements' outer s, or in no orbital, as between the atoms. Most metals' empty p shells aren't projected on, so their neighbours' counts and shares take in part of that weight.", "These states are calculated without spin–orbit coupling, which would split Ir 5d."], "caution": "The crystal's structure or ground state is in some doubt; see the notes after the results.", "structure": {"cell": {"a": 3.083, "b": 4.425, "c": 9.148}, "sites": [["Ti", "2a", 0, 0, 0], ["Ti", "4j", 0.5, 0, 0.2619], ["Ir", "2c", 0.5, 0.5, 0]], "relaxed_in": "r²SCAN", "starting_structure": "a calculated one from the Alexandria database"}, "values": {"filled_shells": {"Ti 3d": {"electrons_per_atom": 2.9, "centre_eV": -1.65, "lower_mark_eV": -4.2, "upper_mark_eV": -0.3}, "Ir 5d": {"electrons_per_atom": 7.9, "centre_eV": -3.67, "lower_mark_eV": -4.7, "upper_mark_eV": -2.3}}, "states_at_the_fermi_level_per_eV_per_atom": 0.85, "mean_states_per_eV_per_atom_in_ranges_from_the_fermi_level": {"−1.5 to 0 eV": 1.0, "−0.3 to 0 eV": 0.99, "0 to 0.3 eV": 0.81, "0 to 1.5 eV": 1.12}, "shares_at_the_fermi_level_percent": {"Ti 3d": 76, "Ir 5d": 5, "the rest": 18}, "states_at_the_fermi_level_per_eV_per_atom_of_its_element": {"Ti 3d": 0.86, "Ir 5d": 0.18}}, "ground_state": {"method": "r²SCAN", "program": "our DFT code", "energy_above_hull_meV_per_atom": 5, "magnetic_order": "antiferromagnetic", "kind_of_order_is_decided_in_this_method": false}, "notes_on_the_results": {"notes": ["Within 1.5 eV of the Fermi level the density of states, per eV and atom and averaged over about 0.1 eV, is highest (1.69) at +1.25 eV. Within 1.5 eV of the Fermi level it is lowest (0.76) at +0.50 eV.", "The remaining notes are on the crystal's structure and ground state.", "The crystal lies 5 meV per atom above another structure of this formula, a measured one (COD 1537950) in space group Pm-3n.", "The magnetic order is undecided, since the lowest states are too close to rank with confidence. Only some starts reach its moments, and DFT often gives such a metal moments that the real one lacks, so this one's may not be real."]}, "run_times": {"this_property": ["Our DFT code, r²SCAN single point with density of states (8 atoms, 448 k-points, 2,925-point k-mesh for the density of states, spin-polarised): 49 s on 16 vCPUs (AMD EPYC)."]}}